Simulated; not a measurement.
{"formula": "ZrGeSeS3", "space_group": "Cmc2_1", "property": "Bader charges", "method": {"name": "r²SCAN+rVV10, with Bader's analysis of the density", "program": "our DFT code", "known_error": "In our tests on over 100 crystals, our DFT code's and VASP's mean charges of an element differed by 0.01 e in the median, and by about 0.3 e at most, in perchlorates, where our DFT code's match a calculation with all the electrons."}, "notes": ["Sites are numbered by element in the order of the structure's list, and are given only where an element's atoms differ by 0.05 e or more.", "A Bader charge is not an oxidation state: in a salt it's usually smaller, and in an alloy it also counts how the atoms share the space.", "Our own script averages the atoms' charges, and gives any maximum of the density on a bond between two like atoms of a non-metal or metalloid to those atoms."], "caution": "The crystal's structure or ground state is in some doubt; see the notes after the results.", "structure": {"cell": {"a": 3.624, "b": 14.328, "c": 10.374}, "sites": [["Zr", "4a", 0, 0.1512, 0], ["Ge", "4a", 0, 0.2805, 0.2076], ["Se", "4a", 0, 0.216, 0.4263], ["S", "4a", 0, 0.1177, 0.7422], ["S", "4a", 0, 0.4085, 0.6614], ["S", "4a", 0, 0.4793, 0.4863]], "relaxed_in": "r²SCAN+rVV10", "starting_structure": "a calculated one from the Open Quantum Materials Database"}, "values": {"mean_charges_e": {"Zr": 1.99, "Ge": 0.73, "Se": -0.86, "S": -0.62}, "charges_of_unlike_sites_e": {"S1": -0.86, "S2": -0.52, "S3": -0.48}, "mean_basin_volumes_Å3": {"Zr": 12.5, "Ge": 16.8, "Se": 29.6, "S": 25.2}}, "ground_state": {"method": "r²SCAN+rVV10", "program": "our DFT code", "energy_above_hull_meV_per_atom": 76, "magnetic_order": "none"}, "notes_on_the_results": {"notes": ["The remaining notes are on the crystal's structure and ground state.", "At its size, the gap in r²SCAN+rVV10 is typically 20 to 40% too narrow, by our tests, and can be under half the real one."]}, "run_times": {"this_property": ["Our DFT code, r²SCAN+rVV10 single point with Bader charges (12 atoms, 180 k-points): 42 s on 4 vCPUs (AMD EPYC)."]}}